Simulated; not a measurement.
{"formula": "Rh2Si", "space_group": "Pnma", "property": "cell", "units": {"volume": "Å³ per atom", "a": "Å", "b": "Å", "c": "Å"}, "notes": ["A calculated cell leaves out zero-point and thermal expansion, unless its method names them.", "The starting structure is a calculated one from the Materials Project, with 12 atoms in the primitive cell.", "Each ground state has the lowest of a few collinear magnetic orders, which needn't be the real crystal's.", "A method without structure_from relaxed the crystal itself. Its time sums all of its runs on this crystal, with any search of magnetic orders. A method with structure_from starts from that ground state, whose runs its time leaves out, and so does one with relaxed_again_from, which then relaxes the crystal by its own method. Runs on elements and free atoms, which many crystals share, are mostly left out too. Machines differ, so like runs' times can differ severalfold. K-points are counted before symmetry."], "calculated": {"learned potentials": [{"method": "MACE-MPA-0 (a learned potential that was trained on PBE), at its own relaxed structure and not DFT's", "program": "UPET 0.3.1; MACE 0.3.16; ASE 3.30", "calculation": "a look by learned potentials", "values": {"volume": 13.38}, "vCPU_hours": 0.21, "longest_run": "The learned potentials MACE-MPA-0, PET-MAD, PET-OMat and PET-OMATPES, relaxation in each (5 atoms): 26 s on 4 vCPUs (AMD EPYC)", "time_is_shared_with": ["PET-MAD", "PET-OMATPES", "PET-OMat"]}, {"method": "PET-MAD (a learned potential that was trained on r²SCAN), at its own relaxed structure and not DFT's", "program": "UPET 0.3.1; MACE 0.3.16; ASE 3.30", "calculation": "a look by learned potentials", "values": {"volume": 13.15}, "vCPU_hours": 0.21, "longest_run": "The learned potentials MACE-MPA-0, PET-MAD, PET-OMat and PET-OMATPES, relaxation in each (5 atoms): 26 s on 4 vCPUs (AMD EPYC)", "time_is_shared_with": ["PET-OMATPES", "PET-OMat", "MACE-MPA-0"]}, {"method": "PET-OMat (a learned potential that was trained on PBE), at its own relaxed structure and not DFT's", "program": "UPET 0.3.1; MACE 0.3.16; ASE 3.30", "calculation": "a look by learned potentials", "values": {"volume": 13.41}, "vCPU_hours": 0.21, "longest_run": "The learned potentials MACE-MPA-0, PET-MAD, PET-OMat and PET-OMATPES, relaxation in each (5 atoms): 26 s on 4 vCPUs (AMD EPYC)", "time_is_shared_with": ["PET-MAD", "PET-OMATPES", "MACE-MPA-0"]}, {"method": "PET-OMATPES (a learned potential that was trained on r²SCAN), at its own relaxed structure and not DFT's", "program": "UPET 0.3.1; MACE 0.3.16; ASE 3.30", "calculation": "a look by learned potentials", "values": {"volume": 13.16}, "vCPU_hours": 0.21, "longest_run": "The learned potentials MACE-MPA-0, PET-MAD, PET-OMat and PET-OMATPES, relaxation in each (5 atoms): 26 s on 4 vCPUs (AMD EPYC)", "time_is_shared_with": ["PET-MAD", "PET-OMat", "MACE-MPA-0"]}], "the local density approximation": [{"method": "LDA", "program": "our DFT code", "values": {"volume": 12.7, "a": 5.322, "b": 3.897, "c": 7.349}, "magnetic_order": "none", "vCPU_hours": 0.2, "longest_run": "Our DFT code, LDA single point (12 atoms, 210 k-points, spin-polarised, light settings): 16 s on 4 vCPUs (AMD EPYC)"}], "GGAs": [{"method": "AM05", "program": "VASP 6.6.1", "values": {"volume": 12.87, "a": 5.332, "b": 3.917, "c": 7.394}, "magnetic_order": "none"}, {"method": "BLYP", "program": "our DFT code", "values": {"volume": 14.26, "a": 5.803, "b": 4.002, "c": 7.37}, "magnetic_order": "none", "vCPU_hours": 0.2, "longest_run": "Our DFT code, BLYP single point (12 atoms, 200 k-points, spin-polarised, light settings): 20 s on 4 vCPUs (AMD EPYC)"}, {"method": "PBE", "program": "VASP 6.6.1", "values": {"volume": 13.42, "a": 5.476, "b": 3.958, "c": 7.431}, "magnetic_order": "none"}, {"method": "PBE", "program": "our DFT code", "values": {"volume": 13.41, "a": 5.476, "b": 3.956, "c": 7.43}, "magnetic_order": "none", "vCPU_hours": 0.24, "longest_run": "Our DFT code, PBE single point (12 atoms, 210 k-points, spin-polarised, light settings): 24 s on 4 vCPUs (AMD EPYC)"}, {"method": "PBEsol", "program": "our DFT code", "values": {"volume": 12.95, "a": 5.361, "b": 3.921, "c": 7.393}, "magnetic_order": "none", "vCPU_hours": 0.21, "longest_run": "Our DFT code, PBEsol single point (12 atoms, 210 k-points, spin-polarised, light settings): 20 s on 4 vCPUs (AMD EPYC)"}, {"method": "PBEsol", "program": "VASP 6.6.1", "values": {"volume": 12.96, "a": 5.355, "b": 3.924, "c": 7.401}, "magnetic_order": "none"}, {"method": "revPBE", "program": "our DFT code", "values": {"volume": 13.58, "a": 5.512, "b": 3.97, "c": 7.448}, "magnetic_order": "none", "vCPU_hours": 0.22, "longest_run": "Our DFT code, revPBE single point (12 atoms, 540 k-points): 21 s on 4 vCPUs (AMD EPYC)"}, {"method": "RPBE", "program": "our DFT code", "values": {"volume": 13.65, "a": 5.527, "b": 3.975, "c": 7.455}, "magnetic_order": "none", "vCPU_hours": 0.22, "longest_run": "Our DFT code, RPBE single point (12 atoms, 200 k-points, spin-polarised, light settings): 20 s on 4 vCPUs (AMD EPYC)"}], "GGAs with dispersion forces": [{"method": "BEEF-vdW", "program": "VASP 6.6.1", "values": {"volume": 13.56, "a": 5.528, "b": 3.966, "c": 7.423}, "magnetic_order": "none"}, {"method": "optB86b-vdW", "program": "VASP 6.6.1", "values": {"volume": 13.23, "a": 5.425, "b": 3.946, "c": 7.417}, "magnetic_order": "none"}, {"method": "optB88-vdW", "program": "VASP 6.6.1", "values": {"volume": 13.52, "a": 5.529, "b": 3.963, "c": 7.406}, "magnetic_order": "none"}, {"method": "PBE+D3", "program": "our DFT code", "values": {"volume": 12.98, "a": 5.377, "b": 3.922, "c": 7.387}, "magnetic_order": "none", "vCPU_hours": 0.21, "longest_run": "Our DFT code, PBE+D3 single point (12 atoms, 560 k-points): 16 s on 4 vCPUs (AMD EPYC)"}, {"method": "rev-vdW-DF2", "program": "VASP 6.6.1", "values": {"volume": 13.26, "a": 5.435, "b": 3.947, "c": 7.416}, "magnetic_order": "none"}, {"method": "revPBE+D3", "program": "our DFT code", "values": {"volume": 12.75, "a": 5.322, "b": 3.904, "c": 7.362}, "magnetic_order": "none", "vCPU_hours": 0.24, "longest_run": "Our DFT code, revPBE+D3 single point (12 atoms, 210 k-points, spin-polarised, light settings): 25 s on 4 vCPUs (AMD EPYC)"}, {"method": "rVV10", "program": "VASP 6.6.1", "values": {"volume": 13.76, "a": 5.565, "b": 3.979, "c": 7.456}, "magnetic_order": "none"}, {"method": "vdW-DF-cx", "program": "VASP 6.6.1", "values": {"volume": 13.06, "a": 5.374, "b": 3.934, "c": 7.413}, "magnetic_order": "none"}, {"method": "vdW-DF2", "program": "VASP 6.6.1", "values": {"volume": 14.68, "a": 5.87, "b": 4.039, "c": 7.429}, "magnetic_order": "none"}, {"method": "vdW-DF3-opt2", "program": "VASP 6.6.1", "values": {"volume": 13.22, "a": 5.428, "b": 3.943, "c": 7.411}, "magnetic_order": "none"}], "meta-GGAs": [{"method": "LAK", "program": "VASP 6.6.1", "values": {"volume": 13.7, "a": 5.708, "b": 3.938, "c": 7.312}, "magnetic_order": "none"}, {"method": "MS2", "program": "VASP 6.6.1", "values": {"volume": 12.94, "a": 5.334, "b": 3.916, "c": 7.435}, "magnetic_order": "none"}, {"method": "OFR2", "program": "VASP 6.6.1", "values": {"volume": 13.03, "a": 5.408, "b": 3.918, "c": 7.377}, "magnetic_order": "none"}, {"method": "revTPSS", "program": "VASP 6.6.1", "values": {"volume": 12.93, "a": 5.332, "b": 3.926, "c": 7.414}, "magnetic_order": "none"}, {"method": "r²SCAN", "program": "our DFT code", "values": {"volume": 13.13, "a": 5.455, "b": 3.922, "c": 7.364}, "magnetic_order": "none", "vCPU_hours": 0.26, "longest_run": "Our DFT code, r²SCAN single point (12 atoms, 540 k-points): 20 s on 4 vCPUs (AMD EPYC)"}, {"method": "r²SCAN", "program": "VASP 6.6.1", "values": {"volume": 13.15, "a": 5.464, "b": 3.923, "c": 7.359}, "magnetic_order": "none"}, {"method": "r²SCAN", "program": "ABINIT 10.8.3", "values": {"volume": 13.17, "a": 5.47, "b": 3.925, "c": 7.361}, "magnetic_order": "none"}, {"method": "r²SCAN+D3", "program": "our DFT code", "values": {"volume": 12.94, "a": 5.404, "b": 3.908, "c": 7.35}, "magnetic_order": "none", "vCPU_hours": 0.26, "longest_run": "Our DFT code, r²SCAN+D3 single point (12 atoms, 210 k-points, spin-polarised, light settings): 26 s on 4 vCPUs (AMD EPYC)"}, {"method": "r²SCAN+D4", "program": "our DFT code", "values": {"volume": 12.99, "a": 5.419, "b": 3.912, "c": 7.354}, "magnetic_order": "none", "vCPU_hours": 0.33, "longest_run": "Our DFT code, r²SCAN+D4 single point (12 atoms, 560 k-points): 29 s on 4 vCPUs (AMD EPYC)"}, {"method": "r²SCAN+rVV10", "program": "our DFT code", "values": {"volume": 13.02, "a": 5.417, "b": 3.915, "c": 7.364}, "magnetic_order": "none", "vCPU_hours": 0.57, "longest_run": "Our DFT code, r²SCAN+rVV10 single point (12 atoms, 210 k-points, spin-polarised, light settings): 20 s on 16 vCPUs (AMD EPYC)"}, {"method": "r²SCAN-L", "program": "VASP 6.6.1", "values": {"volume": 13.42, "a": 5.555, "b": 3.939, "c": 7.359}, "magnetic_order": "none"}, {"method": "SCAN", "program": "VASP 6.6.1", "values": {"volume": 12.91, "a": 5.399, "b": 3.901, "c": 7.356}, "magnetic_order": "none"}], "hybrid functionals": [{"method": "B3LYP", "program": "our DFT code", "values": {"volume": 13.64, "a": 5.64, "b": 3.973, "c": 7.304}, "magnetic_order": "ferromagnetic", "vCPU_hours": 9.3, "longest_run": "Our DFT code, B3LYP relaxation (12 atoms, 108 k-points, spin-polarised, 7 steps): 18 min on 16 vCPUs (AMD EPYC)"}, {"method": "HSE06", "program": "our DFT code", "values": {"volume": 12.92, "a": 5.362, "b": 3.921, "c": 7.377}, "magnetic_order": "ferromagnetic", "vCPU_hours": 9.2, "longest_run": "Our DFT code, HSE06 relaxation (12 atoms, 108 k-points, spin-polarised, 8 steps): 17 min on 16 vCPUs (AMD EPYC)"}, {"method": "HSE06", "program": "VASP 6.6.1", "values": {"volume": 12.94, "a": 5.471, "b": 3.905, "c": 7.27}, "magnetic_order": "none"}, {"method": "HSE06+D3", "program": "our DFT code", "values": {"volume": 12.44, "a": 5.258, "b": 3.879, "c": 7.319}, "magnetic_order": "ferromagnetic", "vCPU_hours": 9.3, "longest_run": "Our DFT code, HSE06+D3 relaxation (12 atoms, 108 k-points, spin-polarised, 7 steps): 13 min on 16 vCPUs (AMD EPYC)"}, {"method": "HSEsol", "program": "our DFT code", "values": {"volume": 12.66, "a": 5.303, "b": 3.896, "c": 7.352}, "magnetic_order": "ferromagnetic", "vCPU_hours": 15, "longest_run": "Our DFT code, HSEsol relaxation (12 atoms, 108 k-points, spin-polarised, 8 steps): 26 min on 16 vCPUs (Intel Xeon)"}, {"method": "PBE0", "program": "our DFT code", "values": {"volume": 12.94, "a": 5.403, "b": 3.921, "c": 7.33}, "magnetic_order": "ferromagnetic", "vCPU_hours": 12, "longest_run": "Our DFT code, PBE0 relaxation (12 atoms, 108 k-points, spin-polarised, 6 steps): 25 min on 16 vCPUs (Intel Xeon)"}, {"method": "r²SCAN0", "program": "our DFT code", "values": {"volume": 12.78, "a": 5.353, "b": 3.912, "c": 7.324}, "magnetic_order": "ferromagnetic", "vCPU_hours": 14, "longest_run": "Our DFT code, r²SCAN0 relaxation (12 atoms, 108 k-points, 8 steps): 16 min on 16 vCPUs (Intel Xeon)"}, {"method": "r²SCANh", "program": "our DFT code", "values": {"volume": 12.99, "a": 5.424, "b": 3.924, "c": 7.322}, "magnetic_order": "ferromagnetic", "vCPU_hours": 8.6, "longest_run": "Our DFT code, r²SCANh relaxation (12 atoms, 108 k-points, spin-polarised, 5 steps): 13 min on 16 vCPUs (AMD EPYC)"}]}}